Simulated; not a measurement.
{"formula": "CdCrSnS4", "space_group": "Imma", "property": "Mössbauer parameters", "of": {"nucleus": "119Sn"}, "method": {"name": "r²SCAN", "program": "dft", "known_error": "In our tests its isomer shifts missed 27 measured ones by 0.12 mm/s on average, and its splittings were typically a quarter off, and too large for tin(II)."}, "notes": ["The parameters are for atoms at rest. Velocities are for the γ ray of 23.87 keV. The splitting has the sign of eQVzz, for the excited level's tabulated quadrupole moment Q of −132 mb (Stone, IAEA, INDC(NDS)-0833, 2021).", "The hyperfine field rests on the calculated magnetic order, leaves out its orbital and dipolar parts, and isn't given as a value. At Sb in Pd₂MnSb it was 15% too large (Phys. Rev. C 13, OSTI 7362589).", "The isomer shift is against CaSnO₃ or SnO₂, from the density at the nucleus by a straight line that is fitted to the measured shifts of 27 sites. How well it ranks similar crystals hasn't been tested.", "Spin–orbit coupling is left out, which can move the gradients at and beside Sn. In our tests it moved some heavy elements' by next to nothing, and Bi's in Bi₂Se₃ by over half.", "The gradients are those of the magnetic state, whose order, uneven filling of the orbitals or slight distortion can give a site a gradient or an asymmetry that the structure's symmetry forbids.", "The remaining notes are on the crystal's structure and ground state.", "Without a U, r²SCAN can turn an insulating sulfide or selenide with moments into a metal, as r²SCAN did GaV₄S₈ in our tests, though most such metals had no gap in HSE06 either.", "r²SCAN can give a metal moments that are too large, or that the real one lacks, and can choose the wrong order."], "values": {"sites": {"Sn": {"isomer_shift_mm_per_s": 2.47, "quadrupole_splitting_mm_per_s": 0.29, "Vzz_1e21_V_per_m2": -3.3, "asymmetry": 0.53, "Vzz_axis": "at 52° to its shortest bond (to S)", "contact_hyperfine_field_T": null}}}, "structure": {"cell": {"a": 7.405, "b": 7.564, "c": 10.775}, "sites": [["Cd", "4e", 0, 0.25, 0.6297], ["Cr", "4c", 0.25, 0.25, 0.25], ["Sn", "4a", 0, 0, 0], ["S", "8h", 0, 0.0362, 0.2447], ["S", "8i", 0.2462, 0.25, 0.0278]], "relaxed_in": "r²SCAN", "starting_structure": "a calculated one from the Alexandria database"}, "ground_state": {"method": "r²SCAN", "program": "dft", "energy_above_hull_meV_per_atom": 67, "magnetic_order": "ferromagnetic"}, "notes_on_the_results": {"notes": ["At Sn the calculation gives a contact hyperfine field of −310.4 T, counted as positive along the crystal's net spin moment.", "By Löwdin's projections, Sn's valence shell holds 1.51 s and 1.84 p electrons, of which the p orbital along the axis of Vzz holds 0.63 electrons, and the two across it 0.61 each on average. These counts move charge from anions to cations, so they compare only between sites with like neighbours, and to about 0.03 electron. In our tests an imbalance of under 0.2 electron followed the gradient poorly. In a few test crystals an s electron was worth about +3.6 mm/s of shift, and a p electron −0.4."]}, "run_times": {"this_property": ["r²SCAN single point with electric field gradients, 2 runs (14 atoms, spin-polarised): 30 s (300 k-points) and 94 s (600 k-points) on 16 vCPUs (Intel Xeon).", "r²SCAN single point (14 atoms, 300 k-points, spin-polarised): 57 s on 16 vCPUs (Intel Xeon).", "Together these used 48 vCPU-minutes."]}}